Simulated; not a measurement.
{"material": "amorphous Si₃₆Ge₈Se₅₆", "family": "selector and phase-change alloys", "design": {"base": "Se", "second": "Si", "second_percent": 36, "third": "Ge", "third_percent": 8, "fourth": null, "fourth_percent": 0}, "nominal_atomic_percent": {"Ge": 8.0, "Se": 56.0, "Si": 36.0}, "method": "One cell of this glass, which learned potentials quenched from the melt and DFT then relaxed. One cell's values scatter about the glass's. The melts were cooled under a load, which was chosen to bring six trial glasses near their measured densities. So fast a quench leaves more disorder than a real glass has, and the composition may really crystallise or unmix. VASP then calculated the cells in r²SCAN+rVV10 at one k-point, without spin. A cell counts as relaxed if no force is over 0.15 eV/Å. A learned potential proposes how the ions follow a strain or a field, and directions in which it slides are pinned. That can leave one cell's modulus a fifth too high. The moduli are Voigt's averages, an upper bound. Neighbours are counted within 0.4 Å of the sum of their covalent radii but not across four-membered rings, and their means are over the atoms. The mean bond length averages each kind of bond's median. The formation energy is from the elements' crystals and molecules, whose runs had their own cutoff and k-meshes, with no correction. The electrons' responses are plain r²SCAN's. The spectrum is of independent electrons on a finer mesh, with the empty bands raised by HSE06's shift. Tauc's line is fitted where α is 100,000 to 400,000 per cm. The index is at 1550 nm, from that spectrum alone. The index leaves out the defects' absorption, below the Tauc gap or under 0.25 eV in r²SCAN. A nearly gapless cell's index can be a fifth from the others'.", "check_against_measurements": {"summary": "Against measurements on chalcogenide films and glasses, this method's mean error, and its root-mean-square error in a change, were: density 3% low and 4% (32 cases, and 1 with no value); Young's modulus 14% low and 20% (32 cases); index 7% high and 11% (18 cases); dielectric constant κ 4% high and 24% (8 cases, and 2 with no value); Tauc gap 22% low and 29% (27 cases). Over amorphous materials of all sorts, they were 1% high and 2% for 50 bond lengths, and 1% high and 13% for 53 coordination numbers. Between like materials the Tauc gap did no better than predicting no change. There were too few cases to judge dielectric constant κ. No formation energy or thermal conductivity was compared.", "properties": {"density": {"bar": "met", "least_change_taken_as_resolved": "10%"}, "Young's modulus": {"bar": "missed, with an error in a change of 20%, against a bar of 13% and 44% for predicting no change", "least_change_taken_as_resolved": "22%"}, "refractive index": {"bar": "missed, with an error in a change of 11%, against a bar of 3.5% and 22% for predicting no change", "least_change_taken_as_resolved": "13%"}, "mean bond length": {"bar": "missed, with an error in a change of 2.7% among films, against a bar of 2% and 22% for predicting no change", "least_change_taken_as_resolved": "4%"}, "mean coordination number": {"bar": "missed, with an error in a change of 13% (15% among films), against a bar of 10% and 69% for predicting no change", "least_change_taken_as_resolved": "17%"}}, "failed": {"Tauc gap, between like materials": "an error in a change of 29%, against a bar of 9% and 24% for predicting no change"}}, "atoms_in_the_cell": {"Ge": 8, "Se": 56, "Si": 36}, "density_g_per_cm3": 3.562, "youngs_modulus_gpa": 25.307, "mean_coordination": 2.86, "mean_bond_length_angstrom": 2.336, "formation_energy_ev_per_atom": -0.272, "refractive_index": 2.469, "tauc_gap_ev": 1.883, "bulk_modulus_gpa": 17.702, "shear_modulus_gpa": 10.029, "hse06_gap_between_levels_at_gamma_ev": 0.689, "failures": ["It gave no response to a field. The electrons didn't reach self-consistency."], "structure_from_the_learned_potential": {"cubic_cell_side_angstrom": 14.035, "positions_angstrom": {"Ge": [[1.638, 3.867, 13.344], [4.129, 8.234, 10.075], [7.539, 8.293, 12.966], [6.915, 6.455, 9.484], [9.27, 6.542, 13.138], [2.028, 7.405, 11.312], [11.303, 7.517, 7.141], [13.169, 4.652, 2.782]], "Se": [[0.46, 7.906, 9.418], [0.735, 13.477, 10.509], [7.789, 2.757, 9.416], [4.521, 1.344, 8.808], [9.093, 8.267, 6.252], [3.214, 12.683, 7.175], [9.444, 1.237, 3.755], [12.469, 13.887, 2.331], [10.205, 1.13, 7.523], [5.569, 10.077, 4.791], [0.247, 1.765, 13.607], [4.395, 7.985, 1.591], [2.514, 9.458, 12.649], [8.849, 13.408, 0.88], [1.851, 1.752, 3.764], [8.597, 4.318, 12.583], [11.801, 10.521, 1.295], [2.335, 10.904, 3.376], [0.896, 12.258, 0.066], [4.963, 5.039, 12.98], [13.464, 9.56, 5.341], [9.089, 10.1, 13.014], [8.74, 4.7, 6.96], [8.744, 11.695, 4.219], [5.941, 6.383, 5.623], [4.528, 9.154, 7.878], [10.77, 2.637, 0.499], [8.529, 13.285, 10.995], [6.879, 3.145, 1.469], [3.285, 4.873, 2.867], [6.994, 12.72, 7.584], [2.218, 3.407, 10.972], [13.561, 12.903, 6.67], [11.176, 10.344, 8.073], [8.789, 4.792, 3.503], [10.172, 6.026, 9.578], [11.521, 13.493, 12.839], [2.697, 7.744, 4.767], [1.595, 4.724, 6.107], [11.668, 2.594, 10.866], [11.912, 6.187, 4.798], [3.356, 1.975, 0.399], [6.151, 1.312, 12.395], [5.175, 12.068, 10.562], [12.44, 4.083, 7.932], [1.315, 1.724, 7.989], [10.564, 6.534, 1.102], [5.868, 13.816, 3.242], [6.253, 11.121, 1.246], [8.045, 8.395, 2.592], [13.008, 2.056, 5.081], [0.208, 6.585, 1.658], [6.168, 2.614, 5.32], [12.845, 5.981, 12.192], [4.592, 5.716, 9.186], [7.961, 9.718, 9.469]], "Si": [[13.319, 10.722, 7.307], [6.451, 8.844, 1.019], [7.275, 11.875, 9.68], [4.973, 13.151, 8.554], [0.001, 11.298, 10.598], [5.362, 2.916, 13.795], [12.612, 9.3, 13.549], [1.365, 4.06, 3.904], [8.138, 13.543, 3.037], [3.889, 9.206, 3.476], [8.302, 4.747, 10.399], [1.747, 9.758, 5.286], [10.343, 4.637, 5.178], [13.796, 0.164, 8.569], [4.317, 4.196, 10.935], [0.503, 10.435, 12.721], [11.306, 2.813, 6.382], [11.71, 10.921, 10.27], [7.173, 10.383, 3.226], [6.53, 8.444, 10.75], [7.228, 4.588, 5.144], [0.115, 3.158, 6.751], [12.784, 12.416, 0.659], [3.543, 2.65, 2.61], [10.763, 13.027, 10.573], [2.701, 10.442, 7.419], [12.615, 7.055, 0.191], [7.633, 6.798, 7.131], [5.748, 2.386, 10.422], [11.661, 0.824, 9.326], [5.716, 2.046, 3.134], [12.172, 1.742, 12.924], [10.918, 7.039, 11.497], [10.429, 0.762, 1.738], [0.89, 10.061, 8.861], [10.957, 9.361, 11.865]]}}, "structure_relaxed_by_dft": {"cubic_cell_side_angstrom": 14.101, "positions_angstrom": {"Ge": [[1.736, 4.015, 13.464], [4.19, 8.224, 10.158], [7.614, 8.337, 12.989], [6.929, 6.443, 9.488], [9.355, 6.599, 13.081], [2.093, 7.539, 11.482], [11.246, 7.821, 7.139], [13.13, 4.526, 2.684]], "Se": [[0.484, 7.992, 9.599], [0.72, 13.554, 10.598], [7.65, 2.771, 9.372], [4.343, 1.23, 9.103], [8.994, 8.363, 6.272], [3.268, 12.684, 7.275], [9.415, 1.262, 3.726], [12.487, 14.022, 2.333], [10.214, 1.156, 7.644], [5.733, 9.916, 4.869], [0.073, 2.156, 13.963], [4.604, 7.894, 1.63], [2.524, 9.57, 12.869], [8.905, 13.42, 0.876], [1.772, 1.715, 3.657], [8.611, 4.396, 12.549], [11.87, 10.649, 1.277], [2.556, 10.865, 3.381], [0.871, 12.41, 0.045], [4.945, 5.075, 13.024], [13.677, 9.597, 5.343], [9.132, 10.198, 13.01], [8.87, 4.722, 6.98], [8.73, 11.82, 4.295], [5.943, 6.212, 5.658], [4.534, 9.108, 7.936], [10.596, 2.674, 0.46], [8.612, 13.319, 11.069], [6.816, 3.299, 1.535], [3.214, 4.857, 2.83], [6.986, 12.817, 7.714], [2.138, 3.497, 11.048], [13.59, 12.914, 6.785], [11.235, 10.241, 7.901], [8.892, 4.803, 3.53], [10.197, 6.234, 9.507], [11.625, 13.682, 12.917], [2.778, 7.719, 4.807], [1.597, 4.625, 6.052], [11.808, 2.654, 10.902], [12.165, 5.981, 4.674], [3.382, 1.977, 0.37], [6.32, 1.43, 12.51], [5.223, 12.041, 10.703], [12.466, 4.082, 7.934], [1.258, 1.72, 8.059], [10.603, 6.55, 1.011], [5.856, 13.89, 3.088], [6.254, 11.134, 1.314], [8.271, 8.525, 2.536], [13.044, 1.945, 5.143], [0.132, 6.571, 1.653], [6.307, 2.505, 5.306], [12.876, 6.076, 12.197], [4.557, 5.751, 9.24], [8.004, 9.752, 9.5]], "Si": [[13.424, 10.696, 7.327], [6.597, 8.876, 1.026], [7.321, 11.906, 9.786], [4.969, 13.166, 8.717], [14.089, 11.372, 10.655], [5.375, 2.973, 13.878], [12.676, 9.402, 13.617], [1.25, 4.027, 3.831], [8.147, 13.61, 3.012], [4.048, 9.116, 3.518], [8.35, 4.754, 10.333], [1.877, 9.779, 5.304], [10.478, 4.621, 5.176], [13.822, 0.148, 8.662], [4.271, 4.211, 10.992], [0.508, 10.546, 12.814], [11.344, 2.767, 6.42], [11.777, 10.992, 10.278], [7.258, 10.414, 3.277], [6.596, 8.438, 10.769], [7.347, 4.513, 5.181], [0.074, 3.128, 6.766], [12.808, 12.585, 0.624], [3.514, 2.637, 2.609], [10.836, 13.049, 10.618], [2.742, 10.444, 7.481], [12.667, 7.123, 0.149], [7.65, 6.785, 7.126], [5.721, 2.39, 10.522], [11.699, 0.84, 9.426], [5.713, 2.057, 3.131], [12.163, 1.873, 13.045], [10.988, 7.181, 11.431], [10.436, 0.787, 1.718], [0.914, 10.115, 8.928], [11.04, 9.503, 11.911]]}}, "run_times": ["melt and quench on a learned NEP in LAMMPS, and an anneal on PET-MAD-S 1.6, 6 runs (100 atoms): 736 to 1,234 s each on 4 vCPUs (AMD EPYC, Intel Xeon).", "r²SCAN+rVV10 relaxation in VASP, 6 runs (100 atoms): 340 to 2,142 s each on 16 vCPUs (AMD EPYC, Intel Xeon).", "r²SCAN response to a field in VASP, 3 runs (100 atoms): 1,290 to 1,538 s each on 16 vCPUs (AMD EPYC, Intel Xeon).", "r²SCAN+rVV10 force constants in VASP, 3 runs (100 atoms): 477 to 768 s each on 16 vCPUs (AMD EPYC, Intel Xeon).", "r²SCAN+rVV10 elastic constants in VASP, 6 runs (100 atoms): 780 to 1,358 s each on 16 vCPUs (AMD EPYC).", "HSE06 levels in VASP, 4 runs (100 atoms): 124 to 275 s each on 16 vCPUs (AMD EPYC, Intel Xeon).", "r²SCAN optical spectrum in VASP, 4 runs (100 atoms): 415 to 584 s each on 16 vCPUs (AMD EPYC).", "r²SCAN response to a field in VASP, with no result: 7,107 s on 16 vCPUs (AMD EPYC)."]}